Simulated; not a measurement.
{"formula": "Pb2V2O5(SeO3)2", "space_group": "P-1", "property": "the gap, split-off energies, and Rashba and valley splittings of an insulator", "method": {"name": "a study of the band edges with spin–orbit coupling, starting from the crystal as relaxed in r²SCAN", "program": "dft", "settings": {"functional": "r2SCAN"}, "run_in": "r²SCAN with spin–orbit coupling", "as_run": ["The DFT code calculated the crystal again in r²SCAN with spin–orbit coupling, self-consistently and with no atom moved."], "in_general": "The DFT code finds the band edges self-consistently with spin–orbit coupling, on the ground state's structure. A Rashba or other linear coefficient is half the slope at which the spins' branches part, from where time reversal joins them. In r²SCAN, split-off energies lie typically 5% under the measurements in Carrier and Wei (arXiv:cond-mat/0403409). One giant Rashba splitting matches Sakano's photoemission (arXiv:1205.3005). The gaps are too narrow. The DFT code gives the levels and spins. Our own scripts take their differences and slopes, and take the crystal field out of a split-off energy by Hopfield's model."}, "notes": ["The DFT code calculated the crystal again in r²SCAN with spin–orbit coupling, self-consistently and with no atom moved.", "The crystal has an inversion, which with time reversal keeps every level twofold, so no band's spins are split."], "values": {"band_gap_with_spin–orbit_coupling_in_r²SCAN_in_eV": 2.63, "split-off_energy_of_the_valence_edge_in_r²SCAN_in_eV": null, "spin_splitting_at_the_valence_edge_in_r²SCAN_in_meV": 0, "linear_coefficient_of_the_valence_edge's_spin_splitting_in_r²SCAN_in_eV_Å": 0, "share_of_Rashba's_pattern_in_the_valence_edge's_spins_in_r²SCAN_in_%": 0, "share_of_the_valence_edge's_spins_on_one_axis_in_r²SCAN_in_%": null, "overall_share_of_the_valence_edge's_spins_on_one_axis_in_r²SCAN_in_%": null, "split-off_energy_of_the_conduction_edge_in_r²SCAN_in_eV": null, "spin_splitting_at_the_conduction_edge_in_r²SCAN_in_meV": 0, "linear_coefficient_of_the_conduction_edge's_spin_splitting_in_r²SCAN_in_eV_Å": 0, "share_of_Rashba's_pattern_in_the_conduction_edge's_spins_in_r²SCAN_in_%": 0, "share_of_the_conduction_edge's_spins_on_one_axis_in_r²SCAN_in_%": null, "overall_share_of_the_conduction_edge's_spins_on_one_axis_in_r²SCAN_in_%": null, "valley_splitting_of_the_valence_edge_in_r²SCAN_in_meV": 0}, "structure": {"cell": {"a": 6.864, "b": 7.191, "c": 9.865, "alpha": 96.62, "beta": 93.55, "gamma": 95.54}, "sites": [["Pb", "2i", 0.1308, 0.4494, 0.2516], ["Pb", "2i", 0.1761, 0.1435, 0.8937], ["V", "2i", 0.333, 0.9433, 0.2474], ["V", "2i", 0.3403, 0.8387, 0.5507], ["Se", "2i", 0.3347, 0.661, 0.9525], ["Se", "2i", 0.3407, 0.4032, 0.5993], ["O", "2i", 0.119, 0.75, 0.9224], ["O", "2i", 0.1204, 0.7327, 0.532], ["O", "2i", 0.1345, 0.7827, 0.2253], ["O", "2i", 0.23, 0.3945, 0.7458], ["O", "2i", 0.2575, 0.1216, 0.1764], ["O", "2i", 0.2659, 0.471, 0.0364], ["O", "2i", 0.3328, 0.0226, 0.4328], ["O", "2i", 0.3666, 0.9745, 0.7078], ["O", "2i", 0.4472, 0.7008, 0.3709], ["O", "2i", 0.4512, 0.819, 0.0893], ["O", "2i", 0.4609, 0.6306, 0.6261]], "relaxed_in": "r²SCAN", "starting_structure": "a measured one from the Crystallography Open Database"}, "notes_on_the_results": {"notes": ["Band gap with the coupling: 2.63 eV, indirect, from a point near k = (0.33, 0.08, −0.42) to a point near k = (−0.38, 0.38, 0.33), against 2.65 eV without it. At the valence edge's k-point the direct gap is only 81 meV wider. Here k is in the reciprocal axes of the conventional cell.", "Without the coupling, neither edge is a threefold level that lies clear of the other bands, so no split-off energy is given."]}, "run_times": {"this_calculation": ["r²SCAN+SOC single point with band energies (34 atoms, 24 k-points, with a search for the band edges over many further k-points): 43 s on 16 vCPUs (AMD EPYC)."]}}